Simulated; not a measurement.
{"formula": "MgAl2O4", "space_group": "Pnma", "property": "point defect", "of": {"defect": "Li on Mg's site"}, "method": {"name": "HSE06 supercell at one k-point, with the atoms held where r²SCAN left them after a search in PBEsol, and corrected for its size", "program": "VASP 6.6.1, with our DFT code for the band gap and the permittivities, and pydefect 0.10.1 for the correction", "known_error": "Only two deep acceptors' levels were checked, which were 0.06 and 0.13 eV deeper than measured; it binds localised holes less deeply than our study in r²SCAN, by up to 2 eV in the widest gaps."}, "notes": ["Charges from +1 to −1 were calculated, in a supercell of 112 atoms whose images lie 10.3 Å apart. There, at one mean-value k-point, away from Γ, VASP relaxed nine defect structures with PBEsol, and then, with r²SCAN, the best at each charge that the defect held. A relaxation stops, often at its first step in the second functional, once it is predicted to gain under 4 meV more in the first or 8 meV in the second, and that gain is counted. One that runs out of steps may have up to 50 meV left. The size correction (after Kumagai and Oba) uses a static permittivity of 12 to 20 by axis.", "Only the nearest neighbours are listed, so longer bonds may be left out.", "The remaining notes are on the crystal's structure and ground state.", "The measured crystal that matches it was made under high pressure, and may be only metastable at normal pressure.", "A real form can lie above another if it is made at high pressure or temperature. DFT can also misrank two forms, as r²SCAN puts rutile above anatase, and hcp Co above bcc.", "The gap in r²SCAN is typically 20 to 30% too narrow, by our tests."], "caution": "Some of these results are doubtful; see the notes after them.", "structure": {"cell": {"a": 8.661, "b": 2.784, "c": 9.932}, "sites": [["Mg", "4c", 0.2451, 0.25, 0.1524], ["Al", "4c", 0.0585, 0.25, 0.3834], ["Al", "4c", 0.0868, 0.25, 0.8967], ["O", "4c", 0.0883, 0.25, 0.5706], ["O", "4c", 0.2992, 0.25, 0.8315], ["O", "4c", 0.3799, 0.25, 0.5292], ["O", "4c", 0.4638, 0.25, 0.2838]], "relaxed_in": "r²SCAN", "starting_structure": "a measured one from the Crystallography Open Database"}, "values": {"host_band_gap_eV": 7.13, "stable_charges": [0, -1], "further_charges_may_be_stable": true, "transition_levels": [{"charges": "0/-1", "above_valence_band_eV": 0.62, "below_conduction_band_eV": 6.51}]}, "ground_state": {"method": "r²SCAN", "program": "our DFT code", "energy_above_hull_meV_per_atom": 90, "magnetic_order": "none"}, "notes_on_the_results": {"notes": ["VASP then ran HSE06 on two of the defect's structures and on the perfect cell, with the atoms held. Those are the states that were stable in r²SCAN or might become so, and the hybrid hasn't tested any other charge. The valence-band top is the perfect cell's highest level, moved by r²SCAN's step from its k-point to the true top, and the gap of 7.1 eV is HSE06's by our DFT code.", "As the Fermi level rises through the gap, the defect's charge goes from 0 to −1. (0/−1) lies 0.62 eV above the valence-band top and 6.51 eV below the conduction-band bottom. No positive state was found to be stable in the gap (but no starting structure put a second hole into the first one's distortion).", "Counting from the valence-band top, the study from r²SCAN's energies, in the same gap, has (0/−1) at 1.37 eV. That study's energy at a charge of 0 isn't plain r²SCAN's, whose self-interaction tends to spread a carrier. The trapped hole's energy is taken from its orbital, as calculated in the same structure without that carrier.", "At a charge of −1, it has 8 O at 2.11 to 2.63 Å, where Mg had 8 O at 2.15 to 2.52 Å. At a charge of 0, with one unpaired electron and 81% of the atoms' spin on two O, it has 8 O at 2.10 to 2.55 Å, where Mg had 8 O at 2.15 to 2.52 Å.", "With self-interaction taken out, the study in r²SCAN traps a hole 1.37 eV from the valence-band top, at a charge of 0. Methods can differ by half an eV or more on such a carrier, even on one structure.", "HSE06 often makes so wide a gap too narrow, by a few tenths of an eV or, in the widest, by over 2 eV, so levels may lie further from one edge or both than is given, and one just inside the true gap may be missed.", "The remaining notes are on the crystal's structure and ground state.", "The crystal lies 90 meV per atom above another structure of this formula, a measured one (COD 9005807) in space group Fd-3m."]}, "run_times": {"this_property": ["Our DFT code, r²SCAN single point (28 atoms, 40 k-points): 9 s on 4 vCPUs (AMD EPYC).", "Our DFT code, HSE06 single point (28 atoms, 24 k-points): 32 s on 16 vCPUs (AMD EPYC).", "Our DFT code, r²SCAN single point with band energies (28 atoms, 108 k-points, bands at 4 k-points): 39 s on 4 vCPUs (Intel Xeon).", "Our DFT code, r²SCAN DFPT Γ-point phonons, permittivity and Born charges with their ground state (28 atoms, 40 k-points, further k-points of its own for the field's response): 45 s on 16 vCPUs (AMD EPYC).", "pydefect, finite-size charge corrections, 18 runs: 2 to 3 s each on 4 vCPUs, summing to 40 s.", "Its runs, timed or not, include those on the perfect crystal, and the semilocal search for the defect's structures."]}}